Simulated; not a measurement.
{"formula": "C18H30Cl2O2P2PtS2", "space_group": "P-1", "property": "orbital make-up of the electronic states", "method": {"name": "r²SCAN+rVV10, with Löwdin's projections of the states", "program": "our DFT code", "known_error": "In our tests on 61 crystals, our DFT code and VASP agreed within 0.05 eV on a centre and 1 point on a share nine times in ten, but another choice of orbitals often changes a share by 10 to 60% of itself, and typically moves a centre by 0.1 eV, or by 0.3 for an early metal's d and 0.7 for a metal's p."}, "notes": ["Our DFT code projects the states on free atoms' orbitals, made orthogonal by Löwdin's method, and our own script averages over energy, so counts and shares are approximate.", "A shell's centre is the mean energy of the middle 80% of its filled states, over all its element's atoms, and its marks are the means around their 10% and 90% points. Its count includes its share of the bonds, so a formally empty shell has one too.", "What a shell has below the lowest energy that is counted, as in the 2s bands of N, O and F, is left out, so its count can be short.", "Energies are from the valence-band top, and states are counted down to −12 eV. A shell may have gaps between its marks, so its centre is a mean and needn't be a level. Weight in a distant band can pull a mark far out, and the centre too.", "The shares of the highest filled and the lowest empty state are means over any states that are degenerate with them. Those within 0.3 eV can differ, since a flatter band nearby can outweigh that state.", "The rest of the states lies in shells that aren't named, such as most elements' outer s, or in no orbital, as between the atoms. Most metals' empty p shells aren't projected on, so their neighbours' counts and shares take in part of that weight.", "These states are calculated without spin–orbit coupling, which would split Pt 5d.", "The remaining notes are on the crystal's structure and ground state.", "In a crystal of molecules, the gap in r²SCAN+rVV10 was typically 35 to 45% narrower than by G₀W₀ in our tests."], "values": {"filled_shells": {"Pt 5d": {"electrons_per_atom": 8.8, "centre_eV": -2.09, "lower_mark_eV": -5.1, "upper_mark_eV": -0.4}, "H 1s": {"electrons_per_atom": 0.6, "centre_eV": -4.93, "lower_mark_eV": -8.3, "upper_mark_eV": -2.9}, "C 2p": {"electrons_per_atom": 3.0, "centre_eV": -4.56, "lower_mark_eV": -7.9, "upper_mark_eV": -1.5}, "P 3p": {"electrons_per_atom": 2.3, "centre_eV": -4.88, "lower_mark_eV": -8.4, "upper_mark_eV": -1.1}, "O 2p": {"electrons_per_atom": 4.8, "centre_eV": -4.95, "lower_mark_eV": -8.8, "upper_mark_eV": -2.3}, "S 3p": {"electrons_per_atom": 3.8, "centre_eV": -3.25, "lower_mark_eV": -7.7, "upper_mark_eV": -0.7}, "Cl 3p": {"electrons_per_atom": 5.4, "centre_eV": -2.67, "lower_mark_eV": -5.0, "upper_mark_eV": -0.7}}, "shares_within_0.3_eV_of_the_valence_band_top_percent": {"C 2p": 42, "Pt 5d": 25, "Cl 3p": 20, "P 3p": 6, "H 1s": 3, "S 3p": 1, "O 2p": 1, "the rest": 3}, "shares_within_0.3_eV_of_the_conduction_band_bottom_percent": {"Pt 5d": 31, "Cl 3p": 25, "C 2p": 14, "P 3p": 10, "S 3p": 3, "H 1s": 2, "O 2p": 1, "the rest": 14}, "shares_of_the_highest_filled_state_percent": {"C 2p": 75, "P 3p": 12, "H 1s": 4, "Cl 3p": 2, "O 2p": 1, "the rest": 6}, "shares_of_the_lowest_empty_state_percent": {"Pt 5d": 30, "Cl 3p": 23, "C 2p": 17, "P 3p": 10, "S 3p": 4, "H 1s": 3, "O 2p": 1, "the rest": 13}}, "structure": {"cell": {"a": 7.833, "b": 8.097, "c": 9.477, "alpha": 106.29, "beta": 97.62, "gamma": 99.58}, "sites": [["Pt", "1a", 0, 0, 0], ["H", "2i", -0.0145, 0.3645, 0.5017], ["H", "2i", 0.0713, 0.2591, 0.7332], ["H", "2i", 0.1332, 0.6838, 0.8482], ["H", "2i", 0.1462, 0.4769, 0.0323], ["H", "2i", 0.2215, 0.6383, 0.3176], ["H", "2i", 0.2719, 0.3211, 0.9581], ["H", "2i", 0.2987, 0.8785, 0.6574], ["H", "2i", 0.2379, 0.031, 0.8051], ["H", "2i", 0.3434, 0.5483, 0.4385], ["H", "2i", 0.3756, 0.5452, 0.0497], ["H", "2i", 0.4519, 0.6616, 0.33], ["H", "2i", 0.4149, 0.5765, 0.7901], ["H", "2i", 0.4487, 0.077, 0.7591], ["H", "2i", 0.4623, 0.2045, 0.1226], ["H", "2i", 0.4999, 0.2983, 0.3198], ["C", "2i", 0.0747, 0.2768, 0.5056], ["C", "2i", 0.1217, 0.2203, 0.6305], ["C", "2i", 0.1506, 0.2054, 0.3859], ["C", "2i", 0.2333, 0.1056, 0.6074], ["C", "2i", 0.2719, 0.4372, 0.0507], ["C", "2i", 0.3074, 0.4018, 0.2011], ["C", "2i", 0.3092, 0.0187, 0.7123], ["C", "2i", 0.3307, 0.5725, 0.3301], ["C", "2i", 0.4725, 0.3255, 0.2136], ["P", "2i", 0.1107, 0.2445, 0.2092], ["O", "2i", 0.0322, 0.6332, 0.7645], ["S", "2i", 0.2799, 0.067, 0.43], ["Cl", "2i", 0.2327, 0.8736, 0.0593]], "relaxed_in": "r²SCAN+rVV10", "starting_structure": "a measured one from the Crystallography Open Database"}, "ground_state": {"method": "r²SCAN+rVV10", "program": "our DFT code", "energy_above_hull_meV_per_atom": 104, "magnetic_order": "none"}, "run_times": {"this_property": ["Our DFT code, r²SCAN+rVV10 single point with density of states (57 atoms, 48 k-points, 448-point k-mesh for the density of states): 2.3 min on 16 vCPUs (AMD EPYC)."]}}